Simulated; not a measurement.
{"series": "Ions by the loss of vinyl from Ti(vinyl)X3, in the gas", "what_changes": "the ligand X", "about": "These values are gathered from the members' own records, and the series may have further members that aren't given here. A pair of members is compared in the methods that have both. The methods disagree on it if two put it in opposite orders, each by more than any stated margin, and it's otherwise too close to tell if one is within that margin. Signs are counted likewise. A percentage is null where the mean size is within the margin. Agreement between methods doesn't show that they're right.", "quantities": [{"quantity": "the threshold at 0 K of dissociative attachment, with the electron on what is lost, in eV", "methods_and_checks": ["A threshold is the least energy that an electron has to bring for the parts at rest, with no barrier or resonance calculated, and a negative one means that the step gives out energy. Single points in PySCF, in a triple-zeta basis with diffuse functions (quadruple zeta for CCSD(T)), on ωB97X-D3(BJ) structures, with a shared spin–orbit shift and, unless the value is vertical, zero-point energy. A member may never have been made. Each ion has the lowest form that any start reached. Other isomers weren't searched for, and may lie lower. Thresholds of attachment aren't checked against measurements."], "members": [{"member": "e⁻ + Ti(vinyl)Cl3 → TiCl3 + C2H3⁻ (X = Cl)", "note": "ωB97M-V is 0.36 eV from CCSD(T) for this value, so the main value is unsure.", "ωB97M-V": 1.7, "PBE0-D3(BJ)": 1.95, "r²SCAN-D4": 2.16, "B2GP-PLYP-D3(BJ)": 2.13, "CCSD(T)": 2.05}, {"member": "e⁻ + Ti(vinyl)(NMe2)3 → Ti(NMe2)3 + C2H3⁻ (X = NMe2, dimethylamido)", "ωB97M-V": 2.38, "PBE0-D3(BJ)": 2.54, "r²SCAN-D4": 2.64, "B2GP-PLYP-D3(BJ)": 2.79}, {"member": "e⁻ + Ti(vinyl)(OMe)3 → Ti(OMe)3 + C2H3⁻ (X = OMe, methoxo)", "ωB97M-V": 1.96, "PBE0-D3(BJ)": 2.15, "r²SCAN-D4": 2.31, "B2GP-PLYP-D3(BJ)": 2.28}], "agreement": {"margin": 0.05, "all methods": {"on_each_member's_sign": {"agree": 3, "disagree": 0}, "on_each_pair's_order": {"agree": 3, "disagree": 0}}, "PBE0-D3(BJ) against ωB97M-V": {"on_each_member's_sign": {"agree": 3, "disagree": 0}, "on_each_pair's_order": {"agree": 3, "disagree": 0}, "mean_difference": 0.2, "mean_absolute_difference_as_percent_of_the_mean_size": 9.9, "mean_absolute_difference_in_changes_between_members_as_percent_of_their_mean_size": 13.2}, "r²SCAN-D4 against ωB97M-V": {"on_each_member's_sign": {"agree": 3, "disagree": 0}, "on_each_pair's_order": {"agree": 3, "disagree": 0}, "mean_difference": 0.357, "mean_absolute_difference_as_percent_of_the_mean_size": 17.7, "mean_absolute_difference_in_changes_between_members_as_percent_of_their_mean_size": 29.4}, "B2GP-PLYP-D3(BJ) against ωB97M-V": {"on_each_member's_sign": {"agree": 3, "disagree": 0}, "on_each_pair's_order": {"agree": 3, "disagree": 0}, "mean_difference": 0.387, "mean_absolute_difference_as_percent_of_the_mean_size": 19.2, "mean_absolute_difference_in_changes_between_members_as_percent_of_their_mean_size": 16.2}}}, {"quantity": "the threshold at 0 K of dissociative ionisation, in eV", "methods_and_checks": ["A threshold is the least energy that an electron has to bring for the parts at rest, with no barrier or resonance calculated, and a negative one means that the step gives out energy. Single points in PySCF, in a triple-zeta basis with diffuse functions (quadruple zeta for CCSD(T)), on ωB97X-D3(BJ) structures, with a shared spin–orbit shift and, unless the value is vertical, zero-point energy. A member may never have been made. Each ion has the lowest form that any start reached. Other isomers weren't searched for, and may lie lower. The check that follows covers only the members that are marked as within it. On 16 measured thresholds of dissociative ionisation (of halomethanes, three hydrides and three carbonyls), ωB97M-V is off by a mean of 0.25 eV (2.1%), which passes the limit of 3% that was set beforehand, as do its trends."], "members": [{"member": "e⁻ + Ti(vinyl)Cl3 → TiCl3⁺ + C2H3 + 2 e⁻ (X = Cl)", "ωB97M-V": 11.57, "PBE0-D3(BJ)": 11.45, "r²SCAN-D4": 11.29, "B2GP-PLYP-D3(BJ)": 11.49, "CCSD(T)": 11.58}, {"member": "e⁻ + Ti(vinyl)(NMe2)3 → Ti(NMe2)3⁺ + C2H3 + 2 e⁻ (X = NMe2, dimethylamido)", "ωB97M-V": 8.84, "PBE0-D3(BJ)": 8.67, "r²SCAN-D4": 8.5, "B2GP-PLYP-D3(BJ)": 8.69}, {"member": "e⁻ + Ti(vinyl)(OMe)3 → Ti(OMe)3⁺ + C2H3 + 2 e⁻ (X = OMe, methoxo)", "ωB97M-V": 9.43, "PBE0-D3(BJ)": 9.31, "r²SCAN-D4": 9.18, "B2GP-PLYP-D3(BJ)": 9.31}], "agreement": {"margin": 0.05, "all methods": {"on_each_member's_sign": {"agree": 3, "disagree": 0}, "on_each_pair's_order": {"agree": 3, "disagree": 0}}, "PBE0-D3(BJ) against ωB97M-V": {"on_each_member's_sign": {"agree": 3, "disagree": 0}, "on_each_pair's_order": {"agree": 3, "disagree": 0}, "mean_difference": -0.137, "mean_absolute_difference_as_percent_of_the_mean_size": 1.4, "mean_absolute_difference_in_changes_between_members_as_percent_of_their_mean_size": 1.8}, "r²SCAN-D4 against ωB97M-V": {"on_each_member's_sign": {"agree": 3, "disagree": 0}, "on_each_pair's_order": {"agree": 3, "disagree": 0}, "mean_difference": -0.29, "mean_absolute_difference_as_percent_of_the_mean_size": 2.9, "mean_absolute_difference_in_changes_between_members_as_percent_of_their_mean_size": 3.3}, "B2GP-PLYP-D3(BJ) against ωB97M-V": {"on_each_member's_sign": {"agree": 3, "disagree": 0}, "on_each_pair's_order": {"agree": 3, "disagree": 0}, "mean_difference": -0.117, "mean_absolute_difference_as_percent_of_the_mean_size": 1.2, "mean_absolute_difference_in_changes_between_members_as_percent_of_their_mean_size": 2.6}}}, {"quantity": "the threshold at 0 K of dissociative attachment, with the electron on what remains, in eV", "methods_and_checks": ["A threshold is the least energy that an electron has to bring for the parts at rest, with no barrier or resonance calculated, and a negative one means that the step gives out energy. Single points in PySCF, in a triple-zeta basis with diffuse functions (quadruple zeta for CCSD(T)), on ωB97X-D3(BJ) structures, with a shared spin–orbit shift and, unless the value is vertical, zero-point energy. A member may never have been made. Each ion has the lowest form that any start reached. Other isomers weren't searched for, and may lie lower. Thresholds of attachment aren't checked against measurements."], "members": [{"member": "e⁻ + Ti(vinyl)Cl3 → TiCl3⁻ + C2H3 (X = Cl)", "note": "ωB97M-V is 0.54 eV from CCSD(T) for this value, so the main value is unsure. CCSD(T) is unsure, since its triples move it by 0.85 eV for this value.", "ωB97M-V": 0.22, "PBE0-D3(BJ)": 0.44, "r²SCAN-D4": 0.78, "B2GP-PLYP-D3(BJ)": 0.73, "CCSD(T)": 0.76}, {"member": "e⁻ + Ti(vinyl)(NMe2)3 → Ti(NMe2)3⁻ + C2H3 (X = NMe2, dimethylamido)", "note": "The singlet of Ti(NMe2)3⁻ lies too close to its triplet to be sure of its spin.", "ωB97M-V": 3.05, "PBE0-D3(BJ)": 2.99, "r²SCAN-D4": 3.09, "B2GP-PLYP-D3(BJ)": 3.43}, {"member": "e⁻ + Ti(vinyl)(OMe)3 → Ti(OMe)3⁻ + C2H3 (X = OMe, methoxo)", "ωB97M-V": 2.6, "PBE0-D3(BJ)": 2.77, "r²SCAN-D4": 2.82, "B2GP-PLYP-D3(BJ)": 2.92}], "agreement": {"margin": 0.05, "all methods": {"on_each_member's_sign": {"agree": 3, "disagree": 0}, "on_each_pair's_order": {"agree": 3, "disagree": 0}}, "PBE0-D3(BJ) against ωB97M-V": {"on_each_member's_sign": {"agree": 3, "disagree": 0}, "on_each_pair's_order": {"agree": 3, "disagree": 0}, "mean_difference": 0.11, "mean_absolute_difference_as_percent_of_the_mean_size": 7.7, "mean_absolute_difference_in_changes_between_members_as_percent_of_their_mean_size": 9.9}, "r²SCAN-D4 against ωB97M-V": {"on_each_member's_sign": {"agree": 3, "disagree": 0}, "on_each_pair's_order": {"agree": 3, "disagree": 0}, "mean_difference": 0.273, "mean_absolute_difference_as_percent_of_the_mean_size": 14.0, "mean_absolute_difference_in_changes_between_members_as_percent_of_their_mean_size": 18.4}, "B2GP-PLYP-D3(BJ) against ωB97M-V": {"on_each_member's_sign": {"agree": 3, "disagree": 0}, "on_each_pair's_order": {"agree": 3, "disagree": 0}, "mean_difference": 0.403, "mean_absolute_difference_as_percent_of_the_mean_size": 20.6, "mean_absolute_difference_in_changes_between_members_as_percent_of_their_mean_size": 6.7}}}]}